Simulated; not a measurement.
{"formula": "Ba2PbB6O12", "space_group": "R-3c", "property": "relaxed structure and formation energy", "method": {"name": "r²SCAN", "program": "our DFT code", "known_error": "On oxides and halides in our tests, it missed measured formation enthalpies by 0.07 eV per atom and volumes by 1% on average. Its competing phases and elements may have used any of our builds. Put on one zero, their energies agreed within 0.13 meV per atom in nine of ten, but about one magnetic run in fifty ended in another state."}, "notes": ["A learned potential took the relaxation's first steps, and DFT finished it. No distortion of lower symmetry was looked for, except any that an order of spins or orbitals brings, so the crystal may be unstable against one.", "The values with spin–orbit coupling rest on a further run, with no atom moved. All the others leave it out. In our tests on six compounds, our DFT code and VASP differed by 0.01 eV per atom on average in the coupling's effect on the formation energy.", "The hull is built from a list of measured and predicted phases of these elements, in the same method. Most of those were relaxed by a learned potential and then loosely by DFT, which in a few left the potential's cell as it was.", "Without spin–orbit coupling, which lowers free atoms of Tl, Pb, Bi and Po, the cohesive energy is too high.", "A label such as O1 counts that element's sites, in the structure's order.", "The formation energy is relative to bcc Ba, fcc Pb, α-rhombohedral B and O₂ molecules.", "Our list of phases has no other structure of this formula, so none was compared.", "The gap in r²SCAN is typically 20 to 30% too narrow, by our tests.", "With spin–orbit coupling a gap in r²SCAN is usually too narrow, so it needn't be nearer the real one than the gap without."], "structure": {"cell": {"a": 7.225, "c": 37.337}, "sites": [["Ba", "12c", 0, 0, 0.1484], ["Pb", "6a", 0, 0, 0.25], ["B", "36f", 0.0389, 0.2134, 0.4599], ["O", "36f", 0.0067, 0.2638, 0.7961], ["O", "36f", 0.0372, 0.2069, 0.5413]], "relaxed_in": "r²SCAN", "before_relaxation": {"source": "a calculated one from the Materials Project", "space_group": "R-3c", "cell": {"a": 7.282, "c": 38.276}, "sites": [["Ba", "12c", 0, 0, 0.1489], ["Pb", "6a", 0, 0, 0.25], ["B", "36f", 0.0391, 0.2135, 0.4594], ["O", "36f", 0.0068, 0.2644, 0.7957], ["O", "36f", 0.0374, 0.2068, 0.5417]]}}, "values": {"formation_energy_eV_per_atom": -2.684, "energy_above_hull_meV_per_atom": 9, "cohesive_energy_eV_per_atom": 6.4, "band_gap_eV": 4.6, "gap_is_direct": false, "least_direct_gap_eV": 4.77, "density_g_per_cm3": 4.36, "volume_Å3_per_atom": 13.4, "magnetic_order": "none", "formation_energy_with_spin_orbit_eV_per_atom": -2.668, "band_gap_with_spin_orbit_eV": 4.19, "least_direct_gap_with_spin_orbit_eV": 4.35, "dimensions_of_bonding": 3, "is_polar": false, "nearest_neighbours_Å": {"B–O": 1.32, "Pb–O": 2.55, "Ba–O": 2.77}, "neighbours": {"Ba": "9 O (3 at 2.77, 3 at 2.80 and 3 at 3.04 Å)", "Pb": "6 O at 2.55 Å [PbO₆ trigonal prism]", "B": "3 O (1 at 1.32, 1 at 1.40 and 1 at 1.41 Å)", "O1": "1 B at 1.32 Å, 1 Pb at 2.55 Å and 2 Ba at 2.77 and 2.80 Å", "O2": "2 B at 1.40 and 1.41 Å (123° apart) and 1 Ba at 3.04 Å"}, "shortest_distances_of_other_pairs_Å": {"Ba–B": 3.31, "Ba–Pb": 3.79}, "lowest_mixture_of_other_formulas": [{"formula": "BaB2O4", "space_group": "P2_1/c", "share_of_atoms": 0.5, "formation_energy_eV_per_atom": -2.903, "structure_is_from": "our own calculations"}, {"formula": "BaB4O7", "space_group": "Pnma", "share_of_atoms": 0.286, "formation_energy_eV_per_atom": -2.807, "structure_is_from": "the Materials Project"}, {"formula": "Pb2B2O5", "space_group": "P1", "share_of_atoms": 0.214, "formation_energy_eV_per_atom": -2.056, "structure_is_from": "the Materials Project"}], "energy_above_that_mixture_meV_per_atom": 9}, "notes_on_the_results": {"notes": ["Through its 9 O, Ba shares a face with 1 Pb, edges with 3 Ba and 3 B, and corners with 3 Pb and 6 B. Through its 6 O, Pb shares faces with 2 Ba, and corners with 6 Ba and 6 B. Through its 3 O, B shares an edge with 1 Ba, and corners with 2 Ba, 1 Pb and 2 B (B–O–B 123°).", "The BaB₂O₄ in the mixture lies 8 meV per atom below a measured form, which is in space group R3c (COD 2015570).", "The relaxed crystal is itself among the listed phases, one from the Materials Project, and the Materials Project or the COD lists a sample in its space group.", "No moments survive from a start with parallel spins.", "The band gap is indirect, from Γ to the zone-boundary point k = (0, 0.5, 1). The least direct gap lies at the zone-boundary point k = (0, 0.5, 1). Here k is in the reciprocal axes of the conventional cell."]}, "run_times": {"relaxation_and_ground_state": ["The learned potential PET-MAD, first guess at the structure, which DFT may not use (42 atoms): 13 s on 4 vCPUs (AMD EPYC).", "Our DFT code, r²SCAN single point, 2 runs (42 atoms): 11 s (75 k-points) and 12 s (25 k-points, spin-polarised) on 16 vCPUs (AMD EPYC).", "Our DFT code, r²SCAN single point (42 atoms, 16 k-points): 13 s on 4 vCPUs (AMD EPYC).", "Our DFT code, r²SCAN relaxation (42 atoms, 25 k-points, 7 steps): 12 s on 16 vCPUs (AMD EPYC).", "Our DFT code, r²SCAN single point with band energies, 2 runs (42 atoms, 25 k-points): 8 s (bands at 9 k-points) and 15 s (bands at 27 k-points) on 16 vCPUs (AMD EPYC).", "Our DFT code, r²SCAN+SOC single point with band energies, 2 runs (42 atoms, 16 k-points): 25 s (bands at 8 k-points) and 41 s (with a search for the band edges over many further k-points) on 16 vCPUs (AMD EPYC).", "Together these used 35 vCPU-minutes."]}}